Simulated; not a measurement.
{"formula": "CsCuIF", "space_group": "P3m1", "property": "band gap", "method": {"name": "HSE06, without phonons or spin–orbit coupling, but for the values that name the coupling", "program": "dft", "known_error": "In our tests on 80 compounds of Cu or Ag, HSE06 missed the measured gap by 0.35 eV on average, and was usually too narrow."}, "notes": ["The change that spin–orbit coupling makes to the gap is from HSE06 made self-consistent with it.", "The remaining notes are on the crystal's structure and ground state.", "r²SCAN binds monovalent Cu in halides too weakly against divalent Cu and the metal, by 0.3 to 0.5 eV for each Cu atom in our tests against measurement. So it makes the real CuCl, CuBr and CuI unstable, and halides with less Cu too stable."], "structure": {"cell": {"a": 4.435, "c": 6.644}, "sites": [["Cs", "1a", 0, 0, 0], ["Cu", "1b", "1/3", "2/3", 0.455], ["I", "1c", "2/3", "1/3", 0.5473], ["F", "1b", "1/3", "2/3", 0.1548]], "relaxed_in": "r²SCAN+rVV10", "starting_structure": "a calculated one from the Alexandria database"}, "values": {"band_gap_eV": 3.01, "gap_type": "direct", "valence_top_at": "Γ", "conduction_bottom_at": "Γ", "least_direct_gap_eV": 3.01, "band_gap_with_spin_orbit_eV": 2.87, "least_direct_gap_with_spin_orbit_eV": 2.87}, "ground_state": {"method": "r²SCAN+rVV10", "program": "dft", "energy_above_hull_meV_per_atom": 103, "band_gap_eV": 1.83, "band_gap_with_spin_orbit_eV": 1.76, "magnetic_order": "none"}, "run_times": {"this_property": ["HSE06 single point with band energies (4 atoms, 100 k-points, bands at 1 k-point): 13 s on 16 vCPUs (Intel Xeon).", "HSE06 single point (4 atoms, 36 k-points): 7 s on 16 vCPUs (Intel Xeon).", "HSE06+SOC single point (4 atoms, 36 k-points): 29 s on 16 vCPUs (Intel Xeon).", "Together these used 13 vCPU-minutes."]}}